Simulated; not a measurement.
{"formula": "RbNpI2Br6", "space_group": "P-1", "property": "magnetic ordering temperature, exchange couplings and magnons", "method": {"name": "r²SCAN+rVV10 fit to collinear orders' energies, with a classical Monte Carlo", "program": "The DFT code and UppASD 6.0.2", "known_error": "Our tests had too few crystals with such spins to give its error."}, "notes": ["These values belong to the calculated collinear order, which may well not be the real one, and another order would have others.", "The couplings are from the energies of collinear orders, with the relaxed crystal held. 16 runs were made, in cells of up to 40 atoms. The k-meshes have 18 to 36 points.", "The Curie–Weiss temperature is much rougher than an ordering temperature, and can have the wrong sign where couplings compete.", "With the same couplings, quantum spins S would have mean-field and Curie–Weiss temperatures (S + 1)/S times as large as these classical ones.", "The remaining notes are on the crystal's structure and ground state.", "A partly filled 5f shell has several states in r²SCAN, and a calculation can end in one that is up to 0.1 eV per atom above the lowest, with another gap and another ranking of the magnetic orders.", "The ground state's moments on neptunium are the spins alone, without the orbital moments that spin–orbit coupling brings. The real moments on neptunium, and their order, may be quite different, or they may vanish.", "r²SCAN puts the filled 5f levels of neptunium too high and the empty ones too low, so the real gap may be much wider than r²SCAN's, as it was by 1.5 to 2 eV in our tests of three dioxides.", "With spin–orbit coupling a gap in r²SCAN+rVV10 is usually too narrow, so it needn't be nearer the real one than the gap without.", "r²SCAN+rVV10 can choose the wrong magnetic order, or give one to a crystal that really has none."], "caution": "Some of these results are doubtful; see the notes after them.", "structure": {"cell": {"a": 6.821, "b": 7.465, "c": 8.751, "alpha": 68.83, "beta": 80.78, "gamma": 63.89}, "sites": [["Rb", "1a", 0, 0, 0], ["Np", "1f", 0.5, 0, 0.5], ["I", "2i", 0.1608, 0.5277, 0.8906], ["Br", "2i", 0.0765, 0.1639, 0.573], ["Br", "2i", 0.416, 0.9701, 0.2232], ["Br", "2i", 0.4455, 0.4038, 0.3351]], "relaxed_in": "r²SCAN+rVV10", "starting_structure": "a calculated one from the Alexandria database"}, "values": {"neel_temperature_K": null}, "ground_state": {"method": "r²SCAN+rVV10", "program": "dft", "energy_above_hull_meV_per_atom": 77, "magnetic_order": "antiferromagnetic", "kind_of_order_is_decided_in_this_method": false}, "notes_on_the_results": {"notes": ["The fit is too poor for any of the figures below to be given as a value. Such a misfit comes from couplings of more than two spins, from orbitals that are filled differently in different orders, or from longer couplings than could be fitted.", "They are fitted to E = −Σ J e·e over pairs of unit vectors, so a positive J favours parallel spins. There are 5 couplings, out to 9.2 Å, which take in those of longer bonds. Of the couplings, 1 is too small to tell from none, and taken as none. The fit misses the energies by 0.10 meV per spin, where those energies span 1.1 meV per spin. The spins are Np 2.0 μB, by the orders' net moments. Spin–orbit coupling is left out, and the functional describes the f moments of Np badly, so what follows may be far from the truth.", "The chief couplings in meV, each with the first atom's number of such neighbours and how their spins lie: Np–Np −0.32 (2 at 6.82 Å, opposed), +0.12 (2 at 7.47 Å, parallel), −0.11 (2 at 7.58 Å, opposed), +0.15 (2 at 8.75 Å, parallel).", "All of one atom's couplings add up to: Np +1.41 meV. In such a sum each counts as positive where it favours this order. In the model, parallel spins lie 0.87 meV per spin above this order, with the structure held.", "In the model this order is stable against every small turn, so no spiral, canting or other order lies lower.", "In a classical Monte Carlo (UppASD) it orders at 3.9 K, against 5.5 K in mean field. The Curie–Weiss temperature is −1.3 K for these classical spins.", "Magnons, by UppASD's linear spin-wave theory without anisotropy: their band is 1.9 meV wide, and long waves travel at 0.87 km/s in the fastest direction and 0.54 in the slowest.", "The remaining notes are on the crystal's structure and ground state.", "The crystal's relaxation moved far from the starting structure.", "The crystal's relaxation began in space group P1 with 10 atoms in the primitive cell, and ended within 0.03 Å of the higher symmetry of space group P-1.", "The magnetic order is undecided, since the lowest states are too close to rank with confidence.", "The gap depends on the order: in r²SCAN+rVV10 and on the same k-points, another state, with a net moment of 2.0 μB per formula unit, has a gap that is 0.10 eV narrower."]}, "run_times": {"this_property": ["r²SCAN+rVV10 single point, 16 runs (spin-polarised): from 4.9 min (20 atoms, 24 k-points) to 31 min (40 atoms, 18 k-points) on 16 vCPUs (Intel Xeon), summing to 2.6 h.", "UppASD, classical Heisenberg Monte Carlo temperature scan with the model's ground state and spin waves (2 spins and 8 couplings per cell, supercells of some thousands of spins): 16 s on 16 vCPUs (AMD EPYC).", "Together these used 41 vCPU-hours."]}}